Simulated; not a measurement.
{"formula": "RbGaPH", "space_group": "P3m1", "property": "elastic stiffness", "method": {"name": "r²SCAN, from the stresses under strains of about 1% with the atoms relaxed, at 0 K", "program": "dft", "known_error": "In our tests of r²SCAN on semiconductors and insulators without moments, the bulk modulus was typically 6% from the measured one (167 crystals), and the shear modulus 4%, mostly too high (57)."}, "notes": ["The constants are the independent ones, in Voigt's notation, with x along a and y in the plane of a and b.", "The first three moduli are a polycrystal's, as Hill's means of Reuss's and Voigt's bounds, and they give the sound speeds and the Debye temperature. The hydrostatic bulk modulus is a single crystal's, in the limit of zero pressure. The minimum conductivity is Cahill's estimate of what vibrations alone would carry in the same solid fully disordered, at high temperature, and isn't the crystal's.", "An elastically stable crystal can still have unstable vibrations.", "The remaining notes are on the crystal's structure and ground state.", "The gap in r²SCAN is typically 20 to 30% too narrow, by our tests."], "structure": {"cell": {"a": 3.96, "c": 6.282}, "sites": [["Rb", "1a", 0, 0, 0], ["Ga", "1b", "1/3", "2/3", 0.4766], ["P", "1c", "2/3", "1/3", 0.5947], ["H", "1b", "1/3", "2/3", 0.2175]], "relaxed_in": "r²SCAN", "starting_structure": "a calculated one, made by putting other elements into a structure from the Materials Project or the Crystallography Open Database and relaxing it with the learned potential PET-OMat"}, "values": {"bulk_modulus_GPa": 39.9, "shear_modulus_GPa": 26.3, "young_modulus_GPa": 64.7, "poisson_ratio": 0.23, "elastically_stable": true, "elastic_constants_GPa": {"C11": 99.9, "C12": 25.5, "C13": 20.8, "C33": 48.2, "C44": 26.0, "C14": -15.1}, "density_g_per_cm3": 3.64, "hydrostatic_bulk_modulus_GPa": 37.4, "bulk_modulus_bounds_GPa": [37.4, 42.5], "shear_modulus_bounds_GPa": [22.7, 29.9], "universal_anisotropy_index": 1.7, "bulk_over_shear_modulus": 1.52, "young_moduli_along_x_y_z_GPa": [74.4, 74.4, 41.3], "linear_compressibilities_along_x_y_z_per_TPa": [5.29, 5.29, 16.2], "longitudinal_sound_speed_km_per_s": 4.54, "transverse_sound_speed_km_per_s": 2.69, "mean_sound_speed_km_per_s": 2.98, "debye_temperature_K": 320, "minimum_lattice_thermal_conductivity_W_per_m_K": 0.72}, "ground_state": {"method": "r²SCAN", "program": "dft", "energy_above_hull_meV_per_atom": 0, "magnetic_order": "none"}, "run_times": {"this_property": ["r²SCAN relaxation in a fixed cell for the elastic constants, 4 runs (4 atoms, 288 k-points): from 25 s (3 steps) to 33 s (5 steps) on 4 vCPUs (Intel Xeon), summing to 1.9 min."]}}